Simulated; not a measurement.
{"formula": "InCrTe4", "space_group": "C2/m", "property": "magnetic moments under pressure", "method": {"name": "r²SCAN+rVV10, from cells of slightly less and more volume with the shape and atoms relaxed, at 0 K", "program": "dft", "known_error": "In our tests of r²SCAN on three strongly magnetic metals, the net moment's fall with pressure was within 12% of the measured one in two of them, but three times too small in YFe₂, and in 29 crystals whose d ln m/d ln V was 1 or more, another meta-GGA found no magnetic order in half, and typically differed by a factor of two in the rest."}, "notes": ["Its molecules, chains or layers are only weakly bound to one another, so the modulus, and any slope per GPa, is rough.", "The values leave out spin–orbit coupling.", "The remaining notes are on the crystal's structure and ground state.", "r²SCAN+rVV10 can give a metal moments that are too large, or that the real one lacks, and can choose the wrong order."], "values": {"log_moment_slope_with_log_volume": 0.65, "hydrostatic_bulk_modulus_GPa": 46.3}, "structure": {"cell": {"a": 13.334, "b": 4.082, "c": 7.328, "beta": 122.26}, "sites": [["In", "2a", 0, 0, 0], ["Cr", "2d", 0, 0.5, 0.5], ["Te", "4i", 0.1299, 0, 0.7785], ["Te", "4i", 0.3576, 0, 0.6668]], "relaxed_in": "r²SCAN+rVV10", "starting_structure": "a calculated one from the Alexandria database"}, "ground_state": {"method": "r²SCAN+rVV10", "program": "dft", "energy_above_hull_meV_per_atom": 98, "magnetic_order": "antiferromagnetic"}, "notes_on_the_results": {"notes": ["With 2% less and more volume (steps of 0.02 in ln V), and the shape and atoms relaxed, in the same magnetic order, the pressure changes by +0.98 and −0.87 GPa, which is a bulk modulus of 46.3 GPa. Each 1% of volume changes a by 0.42%, b by 0.28% and c by 0.24%, and the angles too.", "The integral of the spin density's size, which is 0.73 μB per atom, changes by −1.27% when squeezed and by +1.31% when stretched, so d ln m/d ln V is 0.65."]}, "run_times": {"this_property": ["r²SCAN+rVV10 relaxation in a fixed cell, 9 runs (12 atoms, 270 k-points, spin-polarised): from 31 s (1 step) to 84 s (3 steps) on 16 vCPUs (Intel Xeon), summing to 8.3 min."]}}